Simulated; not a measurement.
{"formula": "Ba2CeZnSe5", "space_group": "Cmc2_1", "property": "effective masses", "method": {"name": "r²SCAN+rVV10 without spin–orbit coupling or phonons, as the bare bands' conductivity masses, averaged over each edge's carriers at 300 K", "program": "The DFT code and BoltzTraP2 26.3.1"}, "notes": ["A carrier's mass is the harmonic mean over directions.", "The distance to the next band is the least at one k-point, among the states within 0.1 eV of the edge.", "Values are capped at 50 mₑ. A heavier mass is only rough, and the interpolation's noise can make it far too light.", "Coordinates of k are in the reciprocal axes of the conventional cell.", "The remaining notes are on the crystal's structure and ground state.", "r²SCAN leaves the 4f electron of trivalent Ce at the Fermi level, which can make an insulator a metal. A partly filled 4f shell has several states in r²SCAN, and a calculation can end in one that is up to 0.1 eV per atom above the lowest."], "caution": "Some of these results are doubtful; see the notes after them.", "values": {"electron_mass_mₑ": 26, "electron_masses_by_direction_mₑ": {"along a": 9.2, "along c": "over 50", "along b": "over 50"}, "electron_density_of_states_mass_mₑ": 27, "effective_density_of_conduction_states_at_300_K_per_cm3": 3.6e+21, "conduction_bottom_at": "zone-boundary point k = (0.5, 0.5, 0.5)", "distance_to_the_next_conduction_band_eV": 0.0, "hole_mass_mₑ": 1.1, "hole_masses_by_direction_mₑ": {"along c": 0.63, "along a": 0.99, "along b": 20}, "hole_density_of_states_mass_mₑ": 1.5, "effective_density_of_valence_states_at_300_K_per_cm3": 4.8e+19, "valence_top_at": "Γ", "distance_to_the_next_valence_band_eV": 0.07}, "structure": {"cell": {"a": 4.299, "b": 18.479, "c": 13.192}, "sites": [["Ba", "4a", 0, 0.1141, 0], ["Ba", "4a", 0, 0.1221, 0.363], ["Ce", "4a", 0, 0.1999, 0.6697], ["Zn", "4a", 0, 0.4441, 0.2577], ["Se", "4a", 0, 0.0452, 0.6594], ["Se", "4a", 0, 0.2964, 0.0267], ["Se", "4a", 0, 0.3093, 0.3173], ["Se", "4a", 0, 0.3498, 0.6798], ["Se", "4a", 0, 0.5016, 0.4191]], "relaxed_in": "r²SCAN+rVV10", "starting_structure": "a calculated one from the Alexandria database"}, "ground_state": {"method": "r²SCAN+rVV10", "program": "dft", "energy_above_hull_meV_per_atom": 8, "magnetic_order": "none"}, "notes_on_the_results": {"notes": ["Electrons, whose edge lies at the zone-boundary point k = (0.5, 0.5, 0.5): 9.18 mₑ along a, 160 along c and over 9900 along b, with a harmonic mean of 26.1. Their density-of-states mass, with all bands and valleys, is 27.4 mₑ. Two bands meet at the edge, to within 5 meV.", "HSE06 puts the conduction bottom near k = (0.49, 0.23, 0.21), so the electrons' masses may differ from these.", "The gap of these bands, 0.68 eV, is well under HSE06's with spin–orbit coupling, 1.31, so their edges may be other states than the real ones, or have other shapes.", "The conduction band may be cerium's 4f, which r²SCAN misplaces.", "The remaining notes are on the crystal's structure and ground state.", "At its size, the gap in r²SCAN+rVV10 is typically 20 to 40% too narrow, by our tests, and can be under half the real one.", "Its Ce comes out tetravalent, with no moment, which is doubtful in a compound without N, O, F or Cl: in our tests Ce was trivalent in all 30 such compounds that had a gap and a measured structure, though most of their formulas ask for that. So the real crystal, if it exists, may have moments on Ce, and then a narrower gap or none, whatever the method's usual error."], "on_the_method": {"known_error": "We have no test on bands as narrow as its electrons', whose masses depend strongly on the functional, and whose real carriers often hop as small polarons."}}, "run_times": {"this_property": ["r²SCAN+rVV10 single point with band energies, 7 runs (18 atoms, 80 k-points): from 34 s (bands at 28 k-points) to 4.8 min (bands at 320 k-points) on 16 vCPUs (Intel Xeon), summing to 14 min.", "BoltzTraP2, band interpolation and Boltzmann transport (18 atoms, 19 bands, 461 irreducible k-points): 25 s on 4 vCPUs (AMD EPYC).", "Together these used 3.7 vCPU-hours."]}}